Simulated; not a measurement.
{"material": "amorphous Co₅₉B₃₀Fe₁₁", "nominal_atomic_percent": {"B": 30.0, "Co": 59.0, "Fe": 11.0}, "how_its_cells_were_made": "The learned potential PET-OMat-S 1.0 cooled 4 melts of about 100 atoms (starting temperature 2500 to 2700 K) at 69 to 75 K/ps, with its pressure corrected to DFT's, to 45% of their starting temperature, and then to 300 K in a few ps. VASP, in r²SCAN at one k-point, with collinear spin from a ferromagnetic start, then relaxed each glass's atoms and volume at 0 K. So fast a quench leaves more disorder than a real glass has, and the composition may really crystallise or unmix.", "cell": "Number 4 of 4. One cell's values scatter about the glass's.", "atoms_in_the_cell": {"B": 30, "Co": 60, "Fe": 11}, "structure": {"method": "A learned potential's quench, relaxed in r²SCAN by VASP.", "cubic_cell_side_angstrom": 9.777, "positions_angstrom": {"B": [[4.73, 8.18, 0.99], [5.51, 4.69, 6.93], [2.45, 7.78, 7.9], [8.62, 7.31, 4.66], [4.87, 3.85, 4.09], [9.39, 6.43, 7.75], [1.79, 3.67, 1.53], [1.15, 2.67, 4.61], [0.71, 1.71, 7.82], [8.96, 3.93, 9.63], [8.2, 3.58, 3.22], [1.93, 8.26, 4.16], [3.88, 1.77, 0.24], [0.1, 5.9, 1.99], [5.13, 4.71, 1.07], [2.03, 6.85, 9.51], [0.96, 8.74, 2.81], [4.29, 7.28, 4.28], [4.68, 1.2, 7.14], [1.72, 9.59, 1.47], [2.57, 5.33, 6.04], [5.33, 8.24, 5.37], [2.32, 5.12, 9.21], [8.33, 0.68, 0.24], [6.75, 1.57, 9.6], [5.61, 0.77, 2.97], [2.09, 2.7, 3.11], [8.57, 6.6, 0.95], [1.84, 9.45, 5.43], [9.0, 2.32, 6.94]], "Co": [[2.94, 7.93, 2.35], [1.55, 5.95, 7.6], [8.43, 5.51, 3.79], [4.6, 6.1, 2.69], [0.62, 4.2, 3.16], [3.98, 6.42, 0.35], [8.63, 2.19, 8.86], [7.39, 8.61, 5.64], [4.06, 1.88, 3.72], [6.31, 4.42, 2.69], [0.66, 7.71, 1.17], [5.2, 2.59, 8.54], [8.94, 3.49, 5.25], [5.56, 0.54, 5.37], [3.94, 6.44, 7.67], [3.72, 9.22, 4.44], [1.38, 3.32, 6.66], [5.49, 5.12, 8.84], [8.4, 4.7, 1.53], [3.53, 3.77, 0.17], [3.03, 1.42, 5.86], [2.87, 3.71, 4.8], [6.85, 3.65, 0.17], [2.3, 1.77, 1.32], [2.85, 8.73, 9.67], [6.46, 6.75, 4.29], [1.2, 3.26, 9.19], [8.3, 8.41, 0.11], [4.45, 5.47, 5.32], [8.09, 7.8, 2.59], [1.77, 0.68, 3.53], [0.28, 5.63, 9.64], [0.64, 5.35, 5.42], [5.48, 8.41, 2.92], [0.54, 6.96, 3.58], [5.0, 2.91, 5.95], [0.19, 7.72, 6.19], [2.6, 7.43, 5.87], [3.69, 3.92, 2.48], [5.76, 7.78, 8.95], [9.36, 0.13, 1.94], [7.86, 7.88, 7.74], [2.1, 5.63, 1.55], [1.76, 9.56, 7.37], [0.54, 1.22, 5.78], [7.42, 0.13, 3.52], [9.51, 9.21, 4.38], [9.76, 2.57, 1.32], [7.14, 3.41, 7.26], [5.26, 2.32, 1.47], [6.69, 0.68, 7.63], [9.25, 1.84, 3.62], [8.14, 5.95, 6.21], [0.67, 0.6, 9.58], [4.25, 8.94, 7.12], [7.72, 5.82, 8.89], [7.9, 1.17, 5.59], [0.51, 7.99, 8.63], [6.43, 6.61, 1.2], [6.0, 6.77, 6.74]], "Fe": [[2.55, 5.91, 3.92], [6.7, 4.48, 5.1], [6.53, 2.35, 4.02], [9.31, 4.36, 7.6], [2.85, 1.62, 8.3], [4.93, 0.25, 9.27], [6.57, 9.57, 1.17], [3.96, 0.23, 1.84], [7.55, 2.0, 1.86], [3.46, 4.04, 7.5], [9.07, 0.05, 7.54]]}}, "density": {"method": "The volume that VASP's r²SCAN gave after the learned potential's quench.", "known_error": "Against 31 measured amorphous metals it was 3% high on average, and its root-mean-square error in a change was 9%.", "g_per_cm3": 7.95}}